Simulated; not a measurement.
{"formula": "Ag2GeS3", "space_group": "Cc", "property": "electronic permittivity and Born charges", "method": {"name": "HSE06 perturbation theory, with the ions held, on the structure from r²SCAN", "program": "dft", "known_error": "In our tests of HSE06 on 19 crystals without moments, the electronic permittivity was typically 2% from the measured one, and at worst 35% too low."}, "notes": ["Those differ slightly, which adds to the error of any difference between the runs, and can by itself fail a check.", "The indices and the reflectance, at normal incidence, hold well below the gap and above the vibrations, and the polarisability is by Clausius and Mossotti's relation. A single permittivity is a mean over directions, and the single index and the reflectance follow from the mean electronic permittivity. The principal indices are listed lowest first, and the birefringence is their spread.", "Tensors have x along a and y in the plane of a and b, and a Born tensor is that of the atom at its site's listed position, with a row for each direction of the field. An element's sites are numbered in the structure's order.", "The structure's stability wasn't tested in HSE06.", "The remaining notes are on the crystal's structure and ground state.", "r²SCAN puts Cu's and Ag's filled d levels too high, so such a compound's gap is typically 0.6 to 1.1 eV too narrow, and can close."], "caution": "Some of these results are doubtful; see the notes after them.", "values": {"electronic_permittivity": 6.38, "refractive_index": 2.53, "principal_refractive_indices": [2.469, 2.553, 2.556], "birefringence": 0.088, "reflectance_below_the_gap": 0.187, "electronic_polarisability_Å3_per_formula_unit": 20.4, "electronic_permittivity_tensor": [[6.1, 0, -0.04], [0, 6.54, 0], [-0.04, 0, 6.51]], "born_charges_e": [{"site": "Ag1", "mean": 1.12, "tensor": [[1.01, 0, 0.19], [-0.08, 1.24, 0], [0.12, 0, 1.12]]}, {"site": "Ag2", "mean": 1.12, "tensor": [[1.14, 0.02, -0.04], [-0.01, 1.12, -0.01], [-0.01, 0.12, 1.09]]}, {"site": "Ge", "mean": 3.07, "tensor": [[2.92, 0.07, -0.23], [-0.12, 3.0, -0.35], [-0.22, 0.31, 3.3]]}, {"site": "S1", "mean": -1.95, "tensor": [[-1.26, 0.44, 0.21], [0.42, -1.83, -0.72], [0.26, -0.67, -2.76]]}, {"site": "S2", "mean": -1.69, "tensor": [[-1.58, 0.52, 0.15], [0.55, -2.11, -0.31], [0.22, -0.14, -1.38]]}, {"site": "S3", "mean": -1.67, "tensor": [[-2.23, 0.03, -0.28], [0.11, -1.41, 0.02], [-0.38, 0.01, -1.38]]}]}, "structure": {"cell": {"a": 6.739, "b": 12.371, "c": 6.639, "beta": 105.44}, "sites": [["Ag", "4a", 0, 0.0971, 0], ["Ag", "4a", 0.0213, 0.2593, 0.5112], ["Ge", "4a", 0.4751, 0.0804, 0.4801], ["S", "4a", 0.1058, 0.4334, 0.3427], ["S", "4a", 0.1252, 0.2753, 0.9027], ["S", "4a", 0.1406, 0.0812, 0.3997]], "relaxed_in": "r²SCAN", "starting_structure": "a calculated one from the Open Quantum Materials Database"}, "ground_state": {"method": "r²SCAN", "program": "dft", "energy_above_hull_meV_per_atom": 7, "magnetic_order": "none"}, "notes_on_the_results": {"notes": ["The field's first k-mesh was too coarse, so HSE06's response is from a finer one.", "Where the gap without exact exchange is narrow or closed, as it is here, HSE06's electronic permittivity can be far off.", "The remaining notes are on the crystal's structure and ground state.", "Started from a learned potential's guess instead, DFT relaxes the crystal into another form, with space group Cc and 21.77 Å³ per atom, which is 7 meV per atom lower.", "The crystal lies 7 meV per atom above another structure of this formula, one from our own calculations in space group Cc too but with its atoms arranged differently."]}, "run_times": {"this_property": ["HSE06 single point (12 atoms, 30 k-points): 29 s on 16 vCPUs (AMD EPYC).", "HSE06 DFPT permittivity and Born charges with their ground state (12 atoms, 30 k-points): 11 min on 32 vCPUs (AMD EPYC).", "r²SCAN DFPT permittivity and Born charges with their ground state (12 atoms, 30 k-points): 88 s on 16 vCPUs (AMD EPYC).", "r²SCAN DFPT permittivity and Born charges with their ground state (12 atoms, 96 k-points, 8×8×8 k-mesh for the density and further k-points of its own for the field's response): 5.4 min on 16 vCPUs (AMD EPYC).", "HSE06 DFPT permittivity and Born charges with their ground state (12 atoms, 135 k-points, further k-points of its own for the field's response): 9.7 min on 32 vCPUs (AMD EPYC).", "Together these used 13 vCPU-hours."]}}